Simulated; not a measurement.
{"formula": "Mo2SeS3", "space_group": "P3m1", "property": "lattice thermal conductivity", "of": {"temperature_K": 600}, "method": {"name": "the phonons' Boltzmann equation with three-phonon, four-phonon and isotope scattering, and wave-like tunnelling between branches, on forces from r²SCAN+rVV10", "program": "The DFT code, phono3py 4.13 and FourPhonon 1.3, with our own scripts for the force constants", "known_error": "In our test of r²SCAN+rVV10 near 300 K on 14 crystals of layers or chains, and none of molecules, it was typically a factor of 1.4 from the measured value, and mostly too high."}, "notes": ["Se and S are ordered here on sites with like surroundings, over which a real sample may mix them at random. The conductivity is the ordered model's. Scattering by disorder is left out, so the disordered alloy's may be several times lower, above all where it mixes unlike masses.", "The conductivity is a mean over directions, for the perfect lattice as it is at 0 K, whether or not that survives to this temperature.", "The force constants were fitted to the forces in 186 randomly displaced supercells, with Born charges found by perturbation theory with r²SCAN.", "Across weak bonds the value is the least sure: in three layered crystals, other random supercells moved it by 11 to 24%, and the ratio of the best direction to the worst by up to 37%.", "The strongest bonds set the cubic forces' share, which says little of a loosely held atom.", "The carriers' medians are weighted by the heat that each mode carries, and that of the free path needn't be the product of the other two. These medians follow whichever modes still carry the heat, so more scattering can raise them.", "The carriers' speed along a direction is only its part that way, and the figures that name no direction are of the mean.", "Branches are counted from the lowest at each wavevector.", "The phonons' mesh has 2,205 wavevectors, and a listed mode's share of the heat is that of all its equivalent wavevectors together. The modes nearest Γ also stand for the longer waves that the mesh misses, so their shares, and those of the lowest frequencies, depend on the mesh.", "The grains' walls are taken to scatter every phonon. The values by axis within one grain have the bulk crystal's tunnelling.", "An element's sites are numbered in the order in which the structure lists them.", "Wavevectors q are in the reciprocal axes of the conventional cell."], "caution": "The crystal's structure or ground state is in some doubt; see the notes after the results.", "values": {"conductivity_W_per_m_K": 27, "conductivity_by_axis_W_per_m_K": {"a": 40, "b": 40, "c": 0.88}, "isotopically_pure_conductivity_W_per_m_K": 29, "conductivity_in_100_nm_grains_W_per_m_K": 15, "conductivity_by_axis_within_one_100_nm_grain_W_per_m_K": {"a": 23, "b": 23, "c": 0.38}, "frequency_below_which_heat_is_carried_in_100_nm_grains_cm-1": {"50%": 112, "90%": 172}, "percent_of_heat_by_the_lowest_three_branches_in_100_nm_grains": 47, "lattice_thermal_diffusivity_mm2_per_s": 13, "isochoric_heat_capacity_MJ_per_m3_K": 2.13, "heat_carriers": {"median_free_path_nm": 69, "median_speed_km_per_s": 3.4, "median_lifetime_ps": 16, "percent_of_heat_capacity_that_carries_half_the_heat": 4.1}, "heat_carriers_along_the_best_direction": {"median_speed_km_per_s": 3.0, "median_lifetime_ps": 16, "percent_of_heat_capacity_that_carries_half_the_heat": 2.6}, "heat_carriers_along_the_worst_direction": {"median_speed_km_per_s": 1.6, "median_lifetime_ps": 46, "percent_of_heat_capacity_that_carries_half_the_heat": 0.05}, "frequency_below_which_heat_is_carried_cm-1": {"50%": 100, "90%": 162}, "percent_of_heat_by_frequency_cm-1": {"0 to 40": 13, "40 to 60": 8, "60 to 80": 16, "80 to 100": 15, "100 to 120": 15, "120 to 140": 14, "140 to 160": 9, "160 to 180": 5, "180 to 200": 1, "over 200": 4}, "percent_of_heat_by_branch": {"1": 15, "2": 14, "3": 18, "4": 19, "5": 15, "6": 17, "7 to 18": 3}, "modes_that_carry_the_most_heat": [{"branch": 3, "at": "q = (1/21, 0, 0)", "equivalent_wavevectors": 6, "frequency_cm-1": 36, "speed_km_per_s": 6.1, "lifetime_ps": 67, "percent_of_heat": 2.1}, {"branch": 4, "at": "q = (1/21, 0, 1/5)", "equivalent_wavevectors": 6, "frequency_cm-1": 37, "speed_km_per_s": 5.8, "lifetime_ps": 60, "percent_of_heat": 1.5}, {"branch": 4, "at": "q = (0, 1/21, 1/5)", "equivalent_wavevectors": 6, "frequency_cm-1": 38, "speed_km_per_s": 5.8, "lifetime_ps": 58, "percent_of_heat": 1.4}, {"branch": 5, "at": "q = (1/21, 1/21, 1/5)", "equivalent_wavevectors": 12, "frequency_cm-1": 62, "speed_km_per_s": 5.5, "lifetime_ps": 34, "percent_of_heat": 1.2}, {"branch": 2, "at": "q = (1/21, 0, 0)", "equivalent_wavevectors": 6, "frequency_cm-1": 22, "speed_km_per_s": 3.8, "lifetime_ps": 84, "percent_of_heat": 1.0}, {"branch": 6, "at": "q = (1/21, 1/21, 2/5)", "equivalent_wavevectors": 12, "frequency_cm-1": 69, "speed_km_per_s": 5.9, "lifetime_ps": 25, "percent_of_heat": 0.9}, {"branch": 5, "at": "q = (1/21, 1/21, 2/5)", "equivalent_wavevectors": 12, "frequency_cm-1": 62, "speed_km_per_s": 5.3, "lifetime_ps": 28, "percent_of_heat": 0.8}, {"branch": 6, "at": "q = (1/21, 1/21, 1/5)", "equivalent_wavevectors": 12, "frequency_cm-1": 70, "speed_km_per_s": 5.8, "lifetime_ps": 23, "percent_of_heat": 0.8}], "heat_capacity_weighted_anharmonic_linewidth_percent_of_frequency": 0.51, "cubic_forces_at_classical_thermal_displacements_percent_of_harmonic": 17, "four_phonon_percent_of_heat_carrying_phonons_scattering": 5, "tunnelling_percent_of_conductivity": 0}, "structure": {"cell": {"a": 3.205, "c": 12.595}, "sites": [["Mo", "1a", 0, 0, 0], ["Mo", "1b", "1/3", "2/3", 0.4899], ["Se", "1a", 0, 0, 0.6252], ["S", "1a", 0, 0, 0.3682], ["S", "1b", "1/3", "2/3", 0.1228], ["S", "1b", "1/3", "2/3", 0.8773]], "relaxed_in": "r²SCAN+rVV10", "starting_structure": "a calculated one from the Materials Project"}, "ground_state": {"method": "r²SCAN+rVV10", "program": "dft", "energy_above_hull_meV_per_atom": 7, "magnetic_order": "none"}, "notes_on_the_results": {"notes": ["The conductivity would be 6% higher without four-phonon scattering, and 19% lower in the relaxation-time approximation.", "Our own correction for the longest sound waves, which phono3py's mesh samples poorly, gives 4% of the conductivity.", "By the fitted force constants, the lowest optical mode at Γ is 29 cm⁻¹, moving the atoms mostly perpendicular to c, with 54% of its kinetic energy on Mo (34% on Mo1 and 20% on Mo2), 29% on S (11% on S2 and 11% on S3) and 17% on Se; and the lowest mode of the waves that double the cell, at A, is 19 cm⁻¹, moving the atoms mostly perpendicular to c, with 47% of its kinetic energy on Mo (45% on Mo2), 37% on Se and 16% on S (15% on S1). Under 40 cm⁻¹ the fit can be off by tens of cm⁻¹, and can hide a weak instability.", "A separate calculation of its harmonic spectrum, by frozen waves, found no imaginary mode at its own wavevectors.", "The remaining notes are on the crystal's structure and ground state.", "An estimate puts this formula's other structure higher. It rests on a stored DFT result in the DFT code's r²SCAN, shifted by a fit to the scale of the DFT code's r²SCAN+rVV10. Only the shift depends on a structure that a learned potential relaxed.", "At its size, the gap in r²SCAN+rVV10 is typically 20 to 40% too narrow, by our tests, and can be under half the real one."]}, "run_times": {"this_property": ["Drawing of randomly displaced supercells: 2 s on 4 vCPUs (AMD EPYC).", "r²SCAN+rVV10 single point, 132 runs: from 6 s (24 atoms, 18 k-points) to 18 s (30 atoms, 12 k-points) on 16 vCPUs, summing to 21 min.", "r²SCAN+rVV10 single point, 58 runs: from 10 s (18 atoms, 20 k-points) to 19 s (24 atoms, 15 k-points) on 4 vCPUs (AMD EPYC), summing to 13 min.", "r²SCAN DFPT permittivity and Born charges with their ground state (6 atoms, 225 k-points, further k-points of its own for the field's response): 22 s on 4 vCPUs (AMD EPYC 9R45).", "phono3py and FourPhonon, phonon Boltzmann transport with three-phonon scattering and randomly sampled four-phonon processes, after a fit of force constants to given forces (6 atoms, 2,205 three-phonon q-points): 4.2 min on 16 vCPUs (Intel Xeon).", "Together these used 7.6 vCPU-hours."]}}